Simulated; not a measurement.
{"formula": "ReCl3", "space_group": "R-3m", "property": "relaxed structure and ground state", "method": {"name": "r²SCAN", "program": "ABINIT 10.8.3", "in_general": "The crystal is relaxed with density functional theory in ABINIT, a plane-wave PAW code, using r²SCAN, a meta-GGA functional, with spin. DFT starts from a learned potential's guess (PET-MAD or PET-OMat) where that lies near the starting structure, and from the starting structure too where the guess goes far. A few collinear magnetic orders are tried wherever a moment survives, and the relaxation keeps the starting symmetry unless such an order lowers it. All this is at 0 K, for perfectly ordered crystals, without zero-point energy, spin–orbit coupling, a Hubbard U or long-range dispersion forces. ABINIT's PAW files are the JTH set, which was made with PBE."}, "structure": {"cell": {"a": 10.286, "c": 22.206}, "sites": [["Re", "18h", 0.0784, 0.9216, 0.2782], ["Cl", "18h", 0.1055, 0.8945, 0.1791], ["Cl", "18h", 0.1062, 0.8938, 0.3831], ["Cl", "18h", 0.1561, 0.8439, 0.7206]], "relaxed_in": "r²SCAN", "starting_structure": "a measured one from the Crystallography Open Database", "before_relaxation": {"space_group": "R-3m", "cell": {"a": 10.33, "c": 20.36}, "sites": [["Re", "18h", 0.0803, 0.9197, 0.2738], ["Cl", "18h", 0.0957, 0.9043, 0.1622], ["Cl", "18h", 0.1041, 0.8959, 0.3898], ["Cl", "18h", 0.1585, 0.8415, 0.7213]]}}, "values": {"volume_Å3_per_atom": 28.26, "density_g_per_cm3": 4.3, "formation_energy_eV_per_atom": -0.873, "band_gap_eV": 1.11, "least_direct_gap_eV": 1.15, "magnetic_order": "none"}, "measured": ["Measured at an unlisted temperature: a = 10.330 Å and c = 20.360 Å (Cotton and Mague, Inorganic Chemistry 3, 1402, 1964; COD 4343759). The relaxed volume is 8.1% larger. In the measured cell, the relaxed fractional coordinates put the farthest atom 0.39 Å from its measured place. One Re atom's 2 nearest Re in the measured crystal lie at a mean of 2.49 Å, and in the relaxed one the same atoms lie at a mean of 2.42 Å. Either the calculation or the measurement may be at fault, since published coordinates are often much less sure than the cell."], "notes_on_the_results": {"notes": ["Relaxed ReCl₃: space group R-3m, 24 atoms in the primitive cell, 28.26 Å³ per atom, 4.30 g/cm³", "Neighbours: Re has 5 Cl at 2.25 to 2.65 Å and 2 Re at 2.42 Å. Cl1 has 1 Re at 2.25 Å. Cl2 has 2 Re at 2.38 and 2.65 Å (105° apart). Cl3 has 2 Re at 2.41 Å (60° apart).", "The strongest bonds, judged by their lengths, form layers, and the shortest contact between those is Cl–Cl at 3.91 Å.", "DFT ends in this structure both from the starting structure and from a learned potential's guess.", "Formation energy: −0.873 eV per atom, from hcp Re (space group P6_3/mmc) and Cl₂ molecules.", "Magnetism: no moments. No lower state came from starting with parallel or opposed spins.", "Band gap (r²SCAN): 1.11 eV, indirect, from a point near k = (0.36, 0.28, 0.46) to the zone-boundary point k = (0, 0, 1.5). The least direct gap is 1.15 eV, at a point near k = (0.25, 0.5, 0.4). Here k is in the reciprocal axes of the conventional cell."]}, "run_times": {"this_calculation": ["ABINIT, r²SCAN single point, 4 runs (24 atoms, 9 k-points, light settings): from 3.7 min to 18 min (spin-polarised) on 16 vCPUs, summing to 43 min.", "The learned potential PET-OMat, finite-difference Hessian to precondition DFT's relaxation, 4 runs (24 atoms): 10 to 11 s each on 4 vCPUs (AMD EPYC), summing to 41 s.", "ABINIT, r²SCAN relaxation, 4 runs (24 atoms): from 26 min (9 k-points, 4 steps) to 94 min (9 k-points, 11 steps) on 16 vCPUs, summing to 3.6 h.", "ABINIT, r²SCAN single point with band energies (24 atoms, 16 k-points, bands at 80 k-points): 21 min on 16 vCPUs (AMD EPYC).", "Together these used 75 vCPU-hours."]}}